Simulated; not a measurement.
{"formula": "FeCoGa2", "space_group": "I4/mmm", "property": "altermagnetism and spin splitting", "method": {"name": "r²SCAN", "program": "dft", "known_error": "Its classing of a given order agreed with a second analysis for all 137 antiferromagnets in our tests, so it is as sure as the calculated order and structure."}, "notes": ["In the calculated order, spins are opposed in all of the Co–Fe pairs at 2.76 Å and in none at 3.19 Å. The real crystal's pattern can be another.", "The remaining notes are on the crystal's structure and ground state.", "r²SCAN puts the magnetic metals Cr, Fe and Co too low in energy beside many of their compounds, so one that has been made can seem unstable, most of all where that element is among its competing phases.", "r²SCAN can give a metal moments that are too large, or that the real one lacks, and can choose the wrong order."], "caution": "The crystal's structure or ground state is in some doubt; see the notes after the results.", "values": {"is_altermagnet": false, "largest_spin_moment_within_a_sphere_μB": 2.28}, "structure": {"cell": {"a": 3.906, "c": 6.382}, "sites": [["Fe", "2a", 0, 0, 0], ["Co", "2b", 0, 0, 0.5], ["Ga", "4d", 0, 0.5, 0.25]], "relaxed_in": "r²SCAN", "starting_structure": "a calculated one from the Alexandria database"}, "ground_state": {"method": "r²SCAN", "program": "dft", "energy_above_hull_meV_per_atom": 103, "magnetic_order": "antiferromagnetic"}, "notes_on_the_results": {"notes": ["It isn't an altermagnet, since a translation takes one spin's atoms to the other's, which makes the two spins' bands the same at every k-point. None of the orders that were searched is one.", "The remaining notes are on the crystal's structure and ground state.", "The crystal's relaxation began in space group Fm-3m with 4 atoms in the primitive cell, and didn't keep that symmetry.", "Another structure of this formula, one from the Materials Project in space group P4/mmm, lies 11 meV per atom below the crystal.", "Against the structure on which the magnetic orders were first compared, the lowest one's relaxation strains the crystal by up to 10.0%."]}}